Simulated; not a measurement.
{"property": "core-level binding energies and their shifts (XPS)", "surface": "amorphous SiO₂ with 4.1 OH per nm²", "species": "What this step leaves on the surface.", "step": "Co-reactant's ligand exchange, on amorphous SiO₂ with 4.1 OH per nm²: first Hf(NEtMe)₄ binds at O–H and loses NEtMe as HNEtMe; then the grafted group loses NEtMe as HNEtMe to another O–H; and in this step H₂O replaces the grafted group's NEtMe with OH, releasing HNEtMe", "equation": "(O)₂Hf(NEtMe)₂* + H₂O → (O)₂Hf(NEtMe)(OH)* + HNEtMe", "notation": "A star marks what is bound to the surface. The atoms before a grafted atom count the surface's hydrogens that its ligands have taken, and it may be bonded to more. NEtMe is ethylmethylamido.", "molecules": ["Hf(NEtMe)₄, tetrakis(ethylmethylamido)hafnium (TEMAH)", "H₂O, water", "HNEtMe, ethylmethylamine"], "structure_from": "r²SCAN+rVV10 in our DFT code relaxed it, after a search with a learned potential. In that functional the step's energy is -0.41 eV, where a negative one is downhill. That doesn't show that the step occurs, and the product may have lower forms.", "series": ["Core levels after a step on several surfaces: first Hf(NEtMe)₄ binds at X–H and loses NEtMe as HNEtMe; then the grafted group loses NEtMe as HNEtMe to another X–H; and in this step H₂O replaces the grafted group's NEtMe with OH, releasing HNEtMe, changing the surface", "Core levels after a step on amorphous SiO₂ with 4.1 OH per nm²: first HfL₄ binds at O–H and loses L as HL; then the grafted group loses L as HL to another O–H; and in this step H₂O replaces the grafted group's L with OH, releasing HL, changing the ligand L"], "slab": "The slab was cut from a glass that the learned potential PET-MAD-S 1.6 quenched from the melt, and that r²SCAN+rVV10 relaxed to zero stress. Its lower part is held, and the cut bonds there are capped with H or OH. That potential chose which silanols to condense, and annealed the top, and r²SCAN+rVV10 then chose among several forms. Here its cell has 61 O, 29 Si, 19 H, Hf, 3 C and N in all, on 1.45 nm², which makes 0.69 of the added species per nm². This is one patch of 1.5 nm² of one glass, whose sites differ from each other and from other patches'. It has strained small rings, and hollows about 5 Å deep. The clean face is metastable, as a rearranged form of a slab of 101 atoms lies about 1.6 eV lower in r²SCAN+rVV10.", "definition": "A binding energy is the energy that takes one electron out of that atom's core shell, with the other electrons relaxed and the nuclei held, as in the main line of an X-ray photoelectron spectrum (XPS). It counts from the clean face's vacuum level, with the substrate's own lines held where they are on the clean face, as spectra are aligned in practice. A measured spectrum counts from the sample's Fermi level, and so lies several eV lower, so it's the distances between the lines here, the substrate's included, that compare with one. A shift is this line less the other, so that a positive one is a higher binding energy. Its initial-state part is the change in the depth of the shell's Kohn–Sham level without a hole, and its final-state part is the rest, which is negative where the hole is better screened. Satellites, multiplets and vibrations are left out.", "method": "Plane-wave PAW DFT in VASP 6.6.1, in r²SCAN, HSE06 and PBEsol, all on that one structure, with a cutoff of 450 eV, real-space projectors, Gaussian smearing of 0.05 eV, the Γ point, and the Coulomb kernel cut off across the vacuum. The PAW files are O, Si_GW, H, Hf_sv_GW, C and N_GW. Each energy is the difference of two self-consistent total energies, with and without the hole (ΔSCF). The hole is spherical and has no spin, and the rest of the core is frozen. The runs have no spin. The electron leaves the slab. Our own classical correction turns the thin slab, with a hole in every cell, into a thick solid with one hole. It treats the hole as a charge in a layered dielectric (after Komsa and Pasquarello, Phys. Rev. Lett. 110, 095505, 2013), whose permittivity is the slab's own answer to a field in r²SCAN. With a hole the bands' fillings are held, with few or no empty bands, so VASP's warnings of too few bands and of their order are expected. The energy is minimised until a step gains under 3 meV, or for at most 16 steps (twice, if those still gain over 30), in PBEsol from the ground state's orbitals, and then in each other functional from the last one's. That aims at the state which grows out of the ground state, though where the hole pulls an empty level down, electrons can drift into it. Charges are Bader's, from critic2, and count the hole's own. They're only a rough guide to a shift, since a hole makes its atom's basin swell, and the border between two atoms of one element moves easily. So a species' gain of Bader electrons overstates what the hole draws from the slab, most of all where its atom is bonded to the surface. A bond here is a distance within about 0.4 Å of the sum of two covalent radii.", "scale": "The calculation gives only differences, so each functional is made to match one measured line of each element, which no shift depends on: Hf 4f7/2 at 14.2 eV from the Fermi level in hafnium (as given by the X-Ray Data Booklet), with HSE06 made to match r²SCAN on HfCl4 gas instead; O 1s at 539.9 eV in H2O gas (as given by Ozaki et al., 2016); N 1s at 405.52 eV in NH3 gas (as given by Jana and Herbert, 2023); C 1s at 290.84 eV in CH4 gas (as given by Wang and Chong, 2025); Si 2p3/2 at 107.1 eV in SiH4 gas (our estimate from the 107.3 eV that Ozaki et al., 2016 give for Si 2p, which we take for the doublet's centre). ", "known_errors": "Our lab check was on OH, water and small molecules on oxides, half of them on TiO₂. r²SCAN missed 14 measured shifts between two lines of one element in one sample by 0.30 eV on average, or 11% of their mean size (HSE06 by 0.31 eV and PBEsol by 0.29 eV), and by 1.1 at most, and had the right sign in 14 of the 14 of 0.2 eV or more. It missed 4 distances between lines of unlike elements by 0.34 eV on average, or 0.16% (HSE06 by 0.26 eV and PBEsol by 0.53 eV), and by 0.5 at most. That met our own marks. It had no case like this one, with such a species on this sort of substrate, so these values' errors may be larger. A transition metal's own line in a compound is less sure: r²SCAN missed 6 measured shifts of Ti, Cr, Fe and Co between gases by 0.45 eV on average, or 18% (HSE06 by 0.30 eV). The scale of Hf is set in a metallic crystal, and carries over to other materials less well. On such scales r²SCAN's binding energies of gases were off from measurements by -0.1 to +0.1 eV for Sn, -1.2 to -0.3 eV for Ti, -1.1 to -0.3 eV for Cr, +0.3 to +0.4 eV for Fe and +0.2 to +0.9 eV for Co (at most 0.3%), and no other element was tested. A distance between such a line and another element's has that error too, and shifts between like compounds should be surer. On the molecules by which we chose the PAW files, r²SCAN's shifts differed on average from those of all-electron PySCF, whose whole core relaxes, by 0.04 eV for Hf (2%; 3 molecules; 0.25 eV in the final-state part alone), 0.03 eV for O (2%; 8 molecules; 0.05 eV in the final-state part alone), 0.04 eV for N (1%; 8 molecules; 0.02 eV in the final-state part alone), 0.05 eV for C (1%; 10 molecules; 0.03 eV in the final-state part alone) and 0.18 eV for Si (7%; 6 molecules; 0.11 eV in the final-state part alone). In tests on a few insulators and semiconductors, a line moved by 0.03 eV on average and 0.16 at most with the holes twice as far apart, at the same coverage (21 holes, in PBEsol); by 0.03 eV on average and 0.10 at most with a thicker slab (9 holes, in PBEsol); by 0.01 eV on average and 0.08 at most with a finer k-mesh (15 holes, in PBEsol); by 0.03 eV on average and 0.13 at most with a cutoff of 600 eV and exact projectors (9 holes, in r²SCAN). Between our thin slabs of one compound, the distance of the substrate's own lines from each other varies by up to about 0.4 eV (0.7 in SrTiO₃). No shift of a surface species from a free molecule was checked against measurements, and such a one also has the error of the face's vacuum level. The lines are for this coverage, and include the field of the species in the other cells. In three PBEsol tests outside metals, a quarter of the coverage moved a line by 0.14 to 0.37 eV, or 14 to 27% of the species' change to the vacuum level. A line also depends on its structure: bonds 0.02 Å shorter moved one molecule's Hf 4f by 0.22 eV.", "substrate": {"about": "Its own lines are of a hole on one atom near the clean slab's middle, which is only 5 Å under its outermost atoms, moved by their initial-state shifts to the mean of that element's atoms there.", "binding_energy_eV": {"Si 2p3/2": {"r²SCAN": 108.86, "HSE06": 108.91, "PBEsol": 108.59}, "O 1s": {"r²SCAN": 538.2, "HSE06": 538.17, "PBEsol": 538.16}}, "standard_deviation_of_those_atoms'_levels_in_r²SCAN_eV": {"Si": 0.18, "O": 0.16}, "electronic_permittivity_in_the_slab's_middle_in_r²SCAN": 2.3, "change_of_the_vacuum_level_from_the_clean_face's_in_r²SCAN_eV": -0.29}, "lines": [{"line": "Hf 4f7/2", "atom": "Hf1", "which_is": "Hf in C3H9HfNO, bonded to O and N, and to 2 O of the surface", "atoms_like_it_with_itself": 1, "bond_lengths_ang": {"O": [1.92], "N": [2.0], "surface O": [1.98, 2.0]}, "height_over_the_clean_face's_outermost_heavy_atom_ang": 0.1, "binding_energy_eV": {"r²SCAN": 22.1, "HSE06": 22.12, "PBEsol": 21.77}, "shifts": [{"from": "free Hf(NEtMe)4's Hf bonded to 4 N", "eV": {"r²SCAN": 1.97, "HSE06": 1.99, "PBEsol": 1.91}, "initial-state_part_in_r²SCAN_eV": 1.91, "final-state_part_in_r²SCAN_eV": 0.06}], "in_r²SCAN": {"bader_charge_without_and_with_the_hole_e": [2.53, 2.65], "species'_gain_of_bader_electrons_with_the_hole": 0.36, "correction_for_the_hole's_images_already_included_eV": 2.35}}, {"line": "O 1s", "atom": "O2", "which_is": "O in C3H9HfNO, bonded to H and Hf", "atoms_like_it_with_itself": 1, "bond_lengths_ang": {"H": [0.95], "Hf": [1.92]}, "height_over_the_clean_face's_outermost_heavy_atom_ang": 2.1, "binding_energy_eV": {"r²SCAN": 537.37, "HSE06": 537.37, "PBEsol": 537.38}, "shifts": [{"from": "the substrate's own line", "eV": {"r²SCAN": -0.83, "HSE06": -0.8, "PBEsol": -0.78}, "initial-state_part_in_r²SCAN_eV": -0.85, "final-state_part_in_r²SCAN_eV": 0.02}, {"from": "free H2O's O bonded to 2 H", "eV": {"r²SCAN": -2.53, "HSE06": -2.53, "PBEsol": -2.52}, "initial-state_part_in_r²SCAN_eV": 0.0, "final-state_part_in_r²SCAN_eV": -2.53}], "in_r²SCAN": {"bader_charge_without_and_with_the_hole_e": [-1.31, -0.76], "species'_gain_of_bader_electrons_with_the_hole": 0.16, "correction_for_the_hole's_images_already_included_eV": 2.51}}, {"line": "N 1s", "atom": "N3", "which_is": "N in C3H9HfNO, bonded to 2 C and Hf", "atoms_like_it_with_itself": 1, "bond_lengths_ang": {"C": [1.46, 1.46], "Hf": [2.0]}, "height_over_the_clean_face's_outermost_heavy_atom_ang": -0.3, "binding_energy_eV": {"r²SCAN": 403.38, "HSE06": 403.41, "PBEsol": 403.53}, "shifts": [{"from": "free Hf(NEtMe)4's N bonded to 2 C and Hf", "eV": {"r²SCAN": 0.63, "HSE06": 0.59, "PBEsol": 0.59}, "initial-state_part_in_r²SCAN_eV": 1.05, "final-state_part_in_r²SCAN_eV": -0.42}], "in_r²SCAN": {"bader_charge_without_and_with_the_hole_e": [-1.3, -1.19], "species'_gain_of_bader_electrons_with_the_hole": 0.15, "correction_for_the_hole's_images_already_included_eV": 2.33}}, {"line": "C 1s", "atom": "C4", "which_is": "C in C3H9HfNO, bonded to 3 H and N", "atoms_like_it_with_itself": 1, "bond_lengths_ang": {"H": [1.09, 1.1, 1.1], "N": [1.46]}, "height_over_the_clean_face's_outermost_heavy_atom_ang": -0.5, "binding_energy_eV": {"r²SCAN": 290.95, "HSE06": 290.97, "PBEsol": 290.88}, "shifts": [{"from": "free Hf(NEtMe)4's C bonded to 3 H and N (the mean of 4 such atoms, at 290.79 eV in r²SCAN, which lie from 290.73 to 290.92)", "eV": {"r²SCAN": 0.16, "HSE06": 0.16, "PBEsol": 0.12}, "initial-state_part_in_r²SCAN_eV": 0.59, "final-state_part_in_r²SCAN_eV": -0.43}], "in_r²SCAN": {"bader_charge_without_and_with_the_hole_e": [0.33, -0.74], "species'_gain_of_bader_electrons_with_the_hole": 0.09, "correction_for_the_hole's_images_already_included_eV": 2.32}}, {"line": "C 1s", "atom": "C5", "which_is": "C in C3H9HfNO, bonded to 2 H, N and C", "atoms_like_it_with_itself": 1, "bond_lengths_ang": {"H": [1.1, 1.1], "N": [1.46], "C": [1.52]}, "height_over_the_clean_face's_outermost_heavy_atom_ang": -0.3, "binding_energy_eV": {"r²SCAN": 290.9, "HSE06": 290.93, "PBEsol": 290.88}, "shifts": [{"from": "free Hf(NEtMe)4's C bonded to 2 H, N and C", "eV": {"r²SCAN": 0.08, "HSE06": 0.07, "PBEsol": 0.04}, "initial-state_part_in_r²SCAN_eV": 0.66, "final-state_part_in_r²SCAN_eV": -0.58}], "in_r²SCAN": {"bader_charge_without_and_with_the_hole_e": [0.38, -0.75], "species'_gain_of_bader_electrons_with_the_hole": 0.1, "correction_for_the_hole's_images_already_included_eV": 2.33}}, {"line": "C 1s", "atom": "C6", "which_is": "C in C3H9HfNO, bonded to 3 H and C", "atoms_like_it_with_itself": 1, "bond_lengths_ang": {"H": [1.09, 1.09, 1.09], "C": [1.52]}, "height_over_the_clean_face's_outermost_heavy_atom_ang": 0.9, "binding_energy_eV": {"r²SCAN": 289.98, "HSE06": 289.99, "PBEsol": 289.96}, "shifts": [{"from": "free Hf(NEtMe)4's C bonded to 3 H and C", "eV": {"r²SCAN": -0.13, "HSE06": -0.12, "PBEsol": -0.14}, "initial-state_part_in_r²SCAN_eV": 0.38, "final-state_part_in_r²SCAN_eV": -0.51}], "in_r²SCAN": {"bader_charge_without_and_with_the_hole_e": [-0.03, -1.1], "species'_gain_of_bader_electrons_with_the_hole": 0.08, "correction_for_the_hole's_images_already_included_eV": 2.43}}, {"line": "O 1s", "atom": "O7", "which_is": "surface O bonded to Si, and to Hf of the species", "atoms_like_it_with_itself": 2, "bond_lengths_ang": {"Si": [1.6], "species Hf": [2.0]}, "height_over_the_clean_face's_outermost_heavy_atom_ang": -0.4, "binding_energy_eV": {"r²SCAN": 536.98, "HSE06": 536.99, "PBEsol": 537.02}, "shifts": [{"from": "the substrate's own line", "eV": {"r²SCAN": -1.22, "HSE06": -1.18, "PBEsol": -1.14}, "initial-state_part_in_r²SCAN_eV": -0.78, "final-state_part_in_r²SCAN_eV": -0.44}], "in_r²SCAN": {"bader_charge_without_and_with_the_hole_e": [-1.47, -0.83], "range_of_the_like_atoms'_initial-state_shifts_from_this_one_eV": [0.0, 0.13], "correction_for_the_hole's_images_already_included_eV": 2.28}}], "agreement_of_the_functionals": {"shifts_whose_sign_they_agree_on": 7, "shifts_whose_sign_they_disagree_on": 0, "other_shifts_within_0.1_eV_of_zero_in_one_or_more": 1, "their_mean_span": "0.04 eV, or 5% of the shifts' mean size"}, "clean_face's_top_atoms'_binding_energies_in_r²SCAN_eV": ["O bonded to H and Si, 0.0 Å deep: 537.80", "O bonded to H and Si, 0.4 Å deep: 538.92", "O bonded to 2 Si, 2.8 Å deep: 538.15"], "structure": {"about": "In Å, with z along the outward normal. The atoms with lines are numbered, and the rest of the species and the slab's nearest atoms follow.", "cell_ang": [[12.048, 0.0, 0.0], [-0.184, 12.041, 0.0], [0.0, 0.0, 24.0]], "atoms": ["Hf1 0.00 0.00 0.00", "O2 -0.19 0.10 1.91", "N3 1.93 -0.23 -0.44", "C4 2.86 0.88 -0.64", "C5 2.60 -1.53 -0.43", "C6 3.48 -1.78 0.79", "O7 -0.89 -1.70 -0.55", "H 2.90 -1.68 1.71", "H 4.32 -1.09 0.83", "H 3.89 -2.79 0.75", "H 3.20 -1.62 -1.34", "H 1.83 -2.31 -0.48", "H 3.59 0.96 0.18", "H 2.32 1.83 -0.70", "H 3.42 0.75 -1.58", "H 0.31 0.12 2.72", "Si -1.75 -2.23 -1.80", "O -0.45 1.79 -0.72", "O -1.43 -1.15 -2.96", "O -9.17 -3.56 -3.07", "O -3.35 -2.16 -1.52", "O -1.42 -3.76 -2.29", "O -7.36 -4.40 -1.40", "O 1.68 1.48 -3.74", "O -5.91 -2.23 -1.41", "O 1.90 4.08 -2.69", "O -10.14 -1.18 -4.11", "Si -10.08 -2.82 -4.19", "O -4.62 -0.26 -0.18", "Si 1.12 3.02 -3.66", "O 0.13 4.46 -0.91", "Si -8.55 -4.90 -2.37", "Si -0.76 3.18 -1.47", "O -9.63 -5.71 -1.45", "Si -6.01 -3.73 -1.97"]}, "run_times": ["the ground state of a slab in VASP, in PBEsol and then r²SCAN and then HSE06, with its answer to a field (114 atoms): 1,256 s on 16 vCPUs (AMD EPYC).", "a core hole of a slab in VASP, in PBEsol and then r²SCAN and then HSE06, 7 runs (114 atoms): 559 to 1,282 s each on 16 vCPUs (AMD EPYC, Intel Xeon)."]}